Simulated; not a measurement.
{"formula": "Gd3AlO", "space_group": "Pm-3m", "property": "altermagnetism and spin splitting", "method": {"name": "r²SCAN", "program": "dft", "known_error": "Its classing of a given order agreed with a second analysis for all 137 antiferromagnets in our tests, so it is as sure as the calculated order and structure."}, "notes": ["These values belong to the calculated collinear order, which may well not be the real one, and another order would have others.", "In the calculated order, spins are opposed in half of the Gd–Gd pairs at 3.38 Å and in all at 4.78 Å. The real crystal's pattern can be another.", "The remaining notes are on the crystal's structure and ground state.", "r²SCAN can choose the wrong magnetic order in a metal."], "caution": "The crystal's structure or ground state is in some doubt; see the notes after the results.", "values": {"is_altermagnet": false, "largest_spin_moment_within_a_sphere_μB": 7.02}, "structure": {"cell": {"a": 4.781}, "sites": [["Gd", "3c", 0, 0.5, 0.5], ["Al", "1a", 0, 0, 0], ["O", "1b", 0.5, 0.5, 0.5]], "relaxed_in": "r²SCAN", "starting_structure": "a calculated one, made by putting other elements into a structure from the Materials Project or the Crystallography Open Database and relaxing it with the learned potential PET-OMat"}, "ground_state": {"method": "r²SCAN", "program": "dft", "energy_above_hull_meV_per_atom": 20, "magnetic_order": "antiferromagnetic"}, "notes_on_the_results": {"notes": ["It isn't an altermagnet, since a translation takes one spin's atoms to the other's, which makes the two spins' bands the same at every k-point. None of the orders that were searched is one.", "The remaining notes are on the crystal's structure and ground state.", "In its magnetic order, a distortion strains the crystal by up to 0.9%, which is averaged out in the structure that is given."]}}